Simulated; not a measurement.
{"formula": "TlGdMnSe3", "space_group": "Cmcm", "property": "orbital make-up of the electronic states", "method": {"name": "r²SCAN+rVV10, with Löwdin's projections of the states", "program": "our DFT code", "known_error": "In our tests on 61 crystals, our DFT code and VASP agreed within 0.05 eV on a centre and 1 point on a share nine times in ten, but another choice of orbitals often changes a share by 10 to 60% of itself, and typically moves a centre by 0.1 eV, or by 0.3 for an early metal's d and 0.7 for a metal's p."}, "notes": ["Our DFT code projects the states on free atoms' orbitals, made orthogonal by Löwdin's method, and our own script averages over energy, so counts and shares are approximate.", "A shell's centre is the mean energy of the middle 80% of its filled states, over all its element's atoms, and its marks are the means around their 10% and 90% points. Its count includes its share of the bonds, so a formally empty shell has one too.", "r²SCAN puts Gd's filled 4f states about 3 eV too high, and its empty ones too low.", "Energies are from the valence-band top, and states are counted down to −12 eV, or −17 for Tl 6s, Tl 6p, Gd 5d and Se 4p. A shell may have gaps between its marks, so its centre is a mean and needn't be a level. Weight in a distant band can pull a mark far out, and the centre too.", "The shares of the highest filled and the lowest empty state are means over any states that are degenerate with them. Those within 0.3 eV can differ, since a flatter band nearby can outweigh that state.", "The rest of the states lies in shells that aren't named, such as most elements' outer s, or in no orbital, as between the atoms. Most metals' empty p shells aren't projected on, so their neighbours' counts and shares take in part of that weight.", "The d shell of Gd is wide enough to take in part of the neighbours' states, so its weight in the filled states can be too high.", "These states are calculated without spin–orbit coupling, which would split Gd 4f, Se 4p and Tl 6p.", "The remaining notes are on the crystal's structure and ground state.", "Without a U, the gap in r²SCAN+rVV10 of a compound with moments on an open d shell can be several times too narrow.", "r²SCAN+rVV10 can choose the wrong magnetic order, or give one to a crystal that really has none."], "caution": "The crystal's structure or ground state is in some doubt; see the notes after the results.", "structure": {"cell": {"a": 4.16, "b": 14.211, "c": 11.08}, "sites": [["Tl", "4c", 0, 0.2531, 0.25], ["Gd", "4a", 0, 0, 0], ["Mn", "4c", 0, 0.5421, 0.25], ["Se", "4c", 0, 0.9375, 0.25], ["Se", "8f", 0, 0.3666, 0.5594]], "relaxed_in": "r²SCAN+rVV10", "starting_structure": "a calculated one from the Open Quantum Materials Database"}, "values": {"filled_shells": {"Tl 6s": {"electrons_per_atom": 1.9, "centre_eV": -4.42, "lower_mark_eV": -5.6, "upper_mark_eV": -1.2}, "Tl 6p": {"electrons_per_atom": 0.9, "centre_eV": null, "lower_mark_eV": null, "upper_mark_eV": -1.2}, "Gd 5d": {"electrons_per_atom": 1.9, "centre_eV": null, "lower_mark_eV": null, "upper_mark_eV": -1.0}, "Gd 4f": {"electrons_per_atom": 7.1, "centre_eV": -4.72, "lower_mark_eV": -4.8, "upper_mark_eV": -4.7}, "Mn 3d": {"electrons_per_atom": 5.3, "centre_eV": -2.72, "lower_mark_eV": -3.8, "upper_mark_eV": -0.8}, "Se 4p": {"electrons_per_atom": 4.7, "centre_eV": -2.19, "lower_mark_eV": -4.1, "upper_mark_eV": -0.7}}, "shares_within_0.3_eV_of_the_valence_band_top_percent": {"Se 4p": 68, "Mn 3d": 19, "Tl 6s": 5, "Gd 5d": 2, "Gd 4f": 2, "Tl 6p": 2, "the rest": 3}, "shares_within_0.3_eV_of_the_conduction_band_bottom_percent": {"Mn 3d": 39, "Gd 5d": 29, "Gd 4f": 17, "Se 4p": 6, "Tl 6p": 4, "the rest": 6}, "shares_of_the_highest_filled_state_percent": {"Se 4p": 69, "Mn 3d": 16, "Tl 6s": 8, "Gd 4f": 3, "Gd 5d": 1, "Tl 6p": 1, "the rest": 2}, "shares_of_the_lowest_empty_state_percent": {"Mn 3d": 40, "Gd 5d": 39, "Gd 4f": 10, "Se 4p": 4, "Tl 6p": 2, "the rest": 6}}, "ground_state": {"method": "r²SCAN+rVV10", "program": "our DFT code", "energy_above_hull_meV_per_atom": 34, "magnetic_order": "antiferromagnetic"}, "notes_on_the_results": {"notes": ["Part of Tl 6p lies far down, among the s bands, which pull its lower mark down to −12.4 eV, and can pull its centre too, which comes out at −4.18 eV, so neither is given as a value.", "Part of Gd 5d lies far down, among the s bands, which pull its lower mark down to −11.3 eV, and can pull its centre too, which comes out at −3.23 eV, so neither is given as a value.", "The remaining notes are on the crystal's structure and ground state.", "In its magnetic order, a distortion shifts atoms by up to 0.01 Å, which is averaged out in the structure that is given."]}, "run_times": {"this_property": ["Our DFT code, r²SCAN+rVV10 single point with density of states (24 atoms, 48 k-points, 280-point k-mesh for the density of states, spin-polarised): 14 min on 16 vCPUs (Intel Xeon)."]}}